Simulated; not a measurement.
{"formula": "Cs2LiTlF6", "space_group": "Fm-3m", "property": "refractive index and optical absorption", "method": {"name": "r²SCAN by independent particles, moved to HSE06's gap, without excitons, local fields, phonons or spin–orbit coupling", "program": "dft", "known_error": "In our tests on 54 crystals with direct gaps over 1.2 eV, it missed the refractive index measured below the gap by 3% on average, while Abbe numbers were about a quarter too high, and absorption near the edge was often only half the measured."}, "notes": ["If p, d or f levels of Tl form a band edge, spin–orbit coupling mixes them, which can brighten a weak or forbidden transition, though not one that parity forbids.", "The onsets rest on HSE06's gap, which is too narrow in such halides, and leave out excitons, which lower a real edge and so take back part of that error. In our tests on five, that gap lay from 1.5 eV under the measured edge of absorption to 0.3 above it.", "The remaining notes are on the crystal's structure and ground state.", "The gap of a halide in r²SCAN is typically 25 to 35% too narrow, by our tests."], "structure": {"cell": {"a": 8.766}, "sites": [["Cs", "8c", 0.25, 0.25, 0.25], ["Li", "4a", 0, 0, 0], ["Tl", "4b", 0.5, 0.5, 0.5], ["F", "24e", 0.25, 0, 0]], "relaxed_in": "r²SCAN", "starting_structure": "a calculated one from the Materials Project"}, "values": {"refractive_index_at_long_wavelengths": 1.59, "electronic_permittivity": 2.53, "refractive_index_at_589_nm": 1.61, "abbe_number": 55, "onset_of_direct_absorption_at_1_per_μm_eV": 5.69, "onset_above_band_gap_eV": 0.25, "onset_of_direct_absorption_at_10_per_μm_eV": 5.97, "direct_absorption_at_589_nm_per_μm": 0, "efficiency_of_an_ideal_solar_cell_0.5_μm_thick_by_direct_absorption_percent": 0.0}, "ground_state": {"method": "r²SCAN", "program": "dft", "energy_above_hull_meV_per_atom": 19, "magnetic_order": "none"}, "notes_on_the_results": {"notes": ["Every transition is moved up by 1.25 eV, which makes the least direct gap 5.45 eV, as in HSE06. That is also its band gap.", "The transition across r²SCAN's least direct gap, at Γ, is forbidden or nearly so: its Kane energy 2|p|²/m is under 0.01 eV. The first transition at that point whose mean Kane energy is 1 eV or more lies 0.26 eV higher.", "Up to 12 eV, the mean ε₂, smoothed by 0.1 eV, has peaks of 1.3 at 6.4 eV, 2.1 at 8.1 eV and 2.5 at 11.7 eV."]}, "run_times": {"this_property": ["HSE06 single point with band energies (10 atoms, 3×3×3 k-mesh, bands at 3 k-points): 8 s on 16 vCPUs (AMD EPYC).", "r²SCAN single point with independent-particle optics (10 atoms, 5×5×5 k-mesh, 73 bands, k·p interpolation between the k-points): 19 s on 4 vCPUs (Intel Xeon).", "r²SCAN single point with independent-particle optics (10 atoms, 5×5×5 k-mesh, 1 k-point for the optics, 20 empty bands): 8 s on 4 vCPUs (Intel Xeon).", "Together these used 3.9 vCPU-minutes."]}}